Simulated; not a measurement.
{"formula": "RbBe4P3", "space_group": "P4/mmm", "property": "effective masses", "method": {"name": "r²SCAN without spin–orbit coupling or phonons, as the bare bands' conductivity masses, averaged over each edge's carriers at 300 K", "program": "The DFT code and BoltzTraP2 26.3.1", "known_error": "In our tests against HSE06 with spin–orbit coupling, r²SCAN's mean masses were 8% off for the electrons of 12 semiconductors and 13% off for the holes of nine, which were mostly too light."}, "notes": ["A carrier's mass is the harmonic mean over directions.", "The distance to the next band is the least at one k-point, among the states within 0.1 eV of the edge.", "Spin–orbit coupling splits a degenerate valence top, and can make the holes' density-of-states mass lighter.", "The remaining notes are on the crystal's structure and ground state.", "The gap in r²SCAN is typically 20 to 30% too narrow, by our tests."], "values": {"electron_mass_mₑ": 0.4, "electron_masses_by_direction_mₑ": {"in the ab plane": 0.32, "along c": 0.71}, "electron_density_of_states_mass_mₑ": 0.41, "effective_density_of_conduction_states_at_300_K_per_cm3": 6.7e+18, "conduction_bottom_at": "M", "distance_to_the_next_conduction_band_eV": 1.22, "hole_mass_mₑ": 0.42, "hole_masses_by_direction_mₑ": {"in the ab plane": 0.29, "along c": 7.5}, "hole_density_of_states_mass_mₑ": 1.8, "effective_density_of_valence_states_at_300_K_per_cm3": 6.3e+19, "valence_top_at": "Γ", "distance_to_the_next_valence_band_eV": 0.0}, "structure": {"cell": {"a": 3.652, "c": 9.781}, "sites": [["Rb", "1a", 0, 0, 0], ["Be", "4i", 0, 0.5, 0.3564], ["P", "1b", 0, 0, 0.5], ["P", "2h", 0.5, 0.5, 0.239]], "relaxed_in": "r²SCAN", "starting_structure": "a calculated one, made by putting other elements into a structure from the Materials Project or the Crystallography Open Database and relaxing it with the learned potential PET-OMat"}, "ground_state": {"method": "r²SCAN", "program": "dft", "energy_above_hull_meV_per_atom": 0, "magnetic_order": "none"}, "notes_on_the_results": {"notes": ["Two bands meet at the valence top, to within 5 meV."]}, "run_times": {"this_property": ["r²SCAN single point with band energies, 2 runs (8 atoms, 100 k-points): 6 s (bands at 120 k-points) and 7 s (bands at 50 k-points) on 4 vCPUs (AMD EPYC).", "r²SCAN single point with band energies, 4 runs (8 atoms, 100 k-points): from 4 s (bands at 243 k-points) to 5 s (bands at 320 k-points) on 16 vCPUs (AMD EPYC), summing to 18 s.", "BoltzTraP2, band interpolation and Boltzmann transport (8 atoms, 5 bands, 632 irreducible k-points): 26 s on 4 vCPUs (AMD EPYC).", "Together these used 7.4 vCPU-minutes."]}}